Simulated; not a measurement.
{"formula": "C12H12CdCl2N2O2", "space_group": "P-1", "property": "orbital make-up of the electronic states", "method": {"name": "r²SCAN+rVV10, with Löwdin's projections of the states", "program": "our DFT code", "known_error": "In our tests on 61 crystals, our DFT code and VASP agreed within 0.05 eV on a centre and 1 point on a share nine times in ten, but another choice of orbitals often changes a share by 10 to 60% of itself, and typically moves a centre by 0.1 eV, or by 0.3 for an early metal's d and 0.7 for a metal's p."}, "notes": ["Our DFT code projects the states on free atoms' orbitals, made orthogonal by Löwdin's method, and our own script averages over energy, so counts and shares are approximate.", "A shell's centre is the mean energy of the middle 80% of its filled states, over all its element's atoms, and its marks are the means around their 10% and 90% points. Its count includes its share of the bonds, so a formally empty shell has one too.", "In our tests against measurement (in arXiv:1505.05245 and arXiv:2007.11150), r²SCAN put the d states of Zn and Cd 1.6 to 3.2 eV too high.", "Energies are from the valence-band top, and states are counted down to −12 eV, or −17 for Cd 4d. A shell may have gaps between its marks, so its centre is a mean and needn't be a level. Weight in a distant band can pull a mark far out, and the centre too.", "The shares of the highest filled and the lowest empty state are means over any states that are degenerate with them. Those within 0.3 eV can differ, since a flatter band nearby can outweigh that state.", "The rest of the states lies in shells that aren't named, such as most elements' outer s, or in no orbital, as between the atoms. Most metals' empty p shells aren't projected on, so their neighbours' counts and shares take in part of that weight.", "The remaining notes are on the crystal's structure and ground state.", "The gap in r²SCAN+rVV10 is typically 20 to 30% too narrow, by our tests."], "caution": "Some of these results are doubtful; see the notes after them.", "structure": {"cell": {"a": 3.853, "b": 7.893, "c": 9.94, "alpha": 84.09, "beta": 82.65, "gamma": 83.68}, "sites": [["N", "2i", 0.0152, 0.2154, 0.8044], ["H", "2i", 0.0288, 0.6018, 0.0533], ["H", "2i", 0.0793, 0.9075, 0.6972], ["H", "2i", 0.1955, 0.5969, 0.766], ["H", "2i", 0.184, 0.41, 0.3173], ["H", "2i", 0.4068, 0.6062, 0.1332], ["H", "2i", 0.3437, 0.7023, 0.5309], ["Cd", "1a", 0, 0, 0], ["C", "2i", 0.0201, 0.5129, 0.7345], ["C", "2i", 0.1206, 0.6152, 0.1507], ["C", "2i", 0.1922, 0.2409, 0.6866], ["C", "2i", 0.2687, 0.9464, 0.6127], ["C", "2i", 0.3564, 0.1147, 0.5943], ["C", "2i", 0.4128, 0.8327, 0.519], ["O", "2i", 0.2223, 0.4048, 0.6365], ["Cl", "2i", 0.4186, 0.178, 0.1001]], "relaxed_in": "r²SCAN+rVV10", "starting_structure": "a measured one from the Crystallography Open Database"}, "values": {"filled_shells": {"N 2p": {"electrons_per_atom": 3.7, "centre_eV": -3.38, "lower_mark_eV": -8.8, "upper_mark_eV": -0.4}, "H 1s": {"electrons_per_atom": 0.7, "centre_eV": -5.44, "lower_mark_eV": -10.1, "upper_mark_eV": -1.9}, "Cd 4d": {"electrons_per_atom": 10.0, "centre_eV": -6.54, "lower_mark_eV": -6.9, "upper_mark_eV": -5.8}, "C 2p": {"electrons_per_atom": 2.7, "centre_eV": -4.97, "lower_mark_eV": -9.5, "upper_mark_eV": -1.3}, "O 2p": {"electrons_per_atom": 4.4, "centre_eV": -4.63, "lower_mark_eV": -9.1, "upper_mark_eV": -0.8}, "Cl 3p": {"electrons_per_atom": 5.7, "centre_eV": -1.4, "lower_mark_eV": -3.2, "upper_mark_eV": -0.6}}, "shares_within_0.3_eV_of_the_valence_band_top_percent": {"C 2p": 43, "N 2p": 32, "H 1s": 9, "O 2p": 8, "Cl 3p": 7, "the rest": 1}, "shares_within_0.3_eV_of_the_conduction_band_bottom_percent": {"C 2p": 70, "N 2p": 19, "O 2p": 5, "H 1s": 2, "the rest": 4}, "shares_of_the_highest_filled_state_percent": {"C 2p": 56, "N 2p": 25, "O 2p": 7, "H 1s": 7, "Cl 3p": 5, "the rest": 1}, "shares_of_the_lowest_empty_state_percent": {"C 2p": 69, "N 2p": 18, "O 2p": 4, "H 1s": 3, "the rest": 5}}, "ground_state": {"method": "r²SCAN+rVV10", "program": "our DFT code", "energy_above_hull_meV_per_atom": 215, "magnetic_order": "none"}, "notes_on_the_results": {"notes": ["What a shell has below the lowest energy that is counted, as in the 2s bands of N, O and F, is left out, so its count can be short. That limit may run through a band here, so the marks and centres of H 1s may depend on it."]}, "run_times": {"this_property": ["Our DFT code, r²SCAN+rVV10 single point with density of states (31 atoms, 84 k-points, 630-point k-mesh for the density of states): 54 s on 16 vCPUs (AMD EPYC)."]}}